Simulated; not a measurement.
{"formula": "TaNiAl", "space_group": "Imma", "property": "plasma frequency and Fermi velocity", "method": {"name": "r²SCAN", "program": "The DFT code and BoltzTraP2 26.3.1", "known_error": "In our tests on 28 metals, its plasma frequencies missed the measured ones by 13% in the median and were mostly too high, most of all in the magnets Fe and FeSn, at 1.7 and 2.6 times the measured."}, "notes": ["BoltzTraP2 interpolated the bands from 1000 irreducible k-points. The sums over the Fermi surface are at 300 K, without spin–orbit coupling. The plasma frequency is Drude's, unscreened. All electrons are taken to have one mean free path λ, which isn't calculated. Correlations that make electrons heavier are left out.", "These are the figures of the magnetic order that is given, and can change much with that order."], "caution": "The crystal's structure or ground state is in some doubt; see the notes after the results.", "values": {"plasma_frequency_eV": 3.21, "rms_fermi_velocity_1e5_m_per_s": 3.03, "resistivity_times_mean_free_path_1e-16_ohm_m2": 16.3, "lowest_plasma_frequency_eV": 3.05, "highest_plasma_frequency_eV": 3.31, "resistivity_times_mean_free_path_along_best_axis_1e-16_ohm_m2": 14.9, "resistivity_times_mean_free_path_along_worst_axis_1e-16_ohm_m2": 18.5, "spin_polarisation_of_current_percent": 3}, "structure": {"cell": {"a": 4.861, "b": 4.995, "c": 6.832}, "sites": [["Ta", "4e", 0, 0.25, 0.6254], ["Ni", "4c", 0.25, 0.25, 0.25], ["Al", "4a", 0, 0, 0]], "relaxed_in": "r²SCAN", "starting_structure": "a calculated one from the Alexandria database"}, "ground_state": {"method": "r²SCAN", "program": "dft", "energy_above_hull_meV_per_atom": 0, "magnetic_order": "ferromagnetic", "kind_of_order_is_decided_in_this_method": false}, "notes_on_the_results": {"notes": ["The plasma frequency is 3.31 eV along b, 3.25 along a and 3.05 along c, with a root mean square of 3.21.", "The resistivity times λ is 14.9 × 10⁻¹⁶ Ω m² along a, 15.7 along b and 18.5 along c, with a harmonic mean of 16.3.", "The mean plasma frequency is 2.30 eV for the majority spin and 2.23 eV for the minority spin, which add in squares. In these sums the two spins have 0.28 and 0.32 states per eV and atom, with root-mean-square velocities of 3.19 and 2.88 × 10⁵ m/s. With one relaxation time, the current's spin polarisation is 3%, in favour of the majority spin.", "The remaining notes are on the crystal's structure and ground state.", "The magnetic order is undecided, since the lowest states are too close to rank with confidence. DFT often gives a metal weak moments that the real one lacks, so this one's may not be real."]}, "run_times": {"this_property": ["r²SCAN single point with band energies, 5 runs (6 atoms, 10×10×10 k-mesh, spin-polarised): from 13 s (bands at 171 k-points) to 17 s (bands at 1,000 k-points) on 16 vCPUs (AMD EPYC), summing to 74 s.", "BoltzTraP2, band interpolation and Boltzmann transport, 3 runs (6 atoms, 10 bands): from 7 s (171 irreducible k-points) to 14 s (1,000 irreducible k-points) on 4 vCPUs (AMD EPYC), summing to 29 s.", "Together these used 22 vCPU-minutes."]}}